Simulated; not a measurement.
{"material": "amorphous SiO₂/largely crystalline HfO₂ with an oxide layer of 50% Na and 50% Tc, at 10.9×10¹⁴ cations/cm²", "family": "thinner and thicker dipole layers between amorphous silica and largely crystalline hafnia", "design": {"dopant": "Na", "codopant": "Tc", "share": 50, "cations": 12}, "added_cations_1e14_per_cm2": {"Na": 5.44, "Tc": 5.44}, "method": "Learned potentials made this structure. NEP89 quenched the two films, and PET-MAD relaxed them, and then, with every mass set to 25 u, melted the middle of the stack at 5000 K, held it at 3200 K for 4.5 ps, cooled it to 1400 K in 9 ps and then to 100 K, and relaxed it. r²SCAN at 500 eV (PAW, Γ point, dipole correction) then relaxed it for up to 12 steps, towards 0.12 eV/Å. Atoms tagged 0 stayed where the potentials put them, and those tagged 2 moved as one body. The undoped stacks' and crystalline oxides' values were calculated beforehand in the DFT code, with the same PAW files. A threshold shift is the vacuum step of a blank, which is the same stack with a layer of HfO₂, less this stack's. In trials with Tc alone, at eight cations a cell, no chain of bonds joined the silica to the hafnia in 8 of 11 cells. The shift of such a cell is that of two separate faces with the oxide between them, and not of a bonded gate stack. The blank's layer has as many cations as this one. What HSE06 adds to the blank is taken from a blank with eight. No cell was tested for whether bonds still join the silica to the hafnia.", "check_against_measurements": "At this dose the method failed its check. With La, Al and Y, mean shifts from the blank were 0.37 V off, where predicting no shift gives 0.29, though the three came out in the measured order. From the stack with no layer, which wasn't the check's zero, they were 0.20 V off. The measured values were interpolated or scaled from other doses, and the other elements and quantities are unchecked at this one. No measured shift was compared for Na. No measured shift was compared for Tc.", "limits": "There is no silicon channel, gate metal or fixed charge, and the layer was put at the interface by hand. The potentials have no explicit long-range electrostatics. PET-MAD's energies favour large dipoles more than r²SCAN's do, so it probably exaggerates differences between layers. The slab's free faces can set its gap. The melt's height is fixed by an assumed volume for each oxide, which the added thickness mostly repeats.", "note": "This is one small glass. Its step scatters from glass to glass by 0.6 to 1.2 V, depending on the layer, so only the mean of many is a prediction. A state's shares are as the DFT code divides it among the atoms, and another division would give other shares.", "zero_of_the_shifts": "The blank only adds HfO₂ to HfO₂, which should shift nothing, yet its vacuum step lies 0.41 ± 0.05 V from that of the stack with no layer, for an unknown cause. So the zero of these shifts is unsure by about that much, and those from the blank were mostly more negative than the measured ones.", "left_out_of_the_mean_because": "the gap was under 0.2 eV", "r2SCAN": {"vacuum_step_hafnia_less_silica_eV": 0.523, "slab_gap_eV": 0.051, "highest_filled_state_shares": {"O": 0.43, "Si": 0.0, "Hf": 0.03, "Na": 0.0, "Tc": 0.53}, "lowest_empty_state_shares": {"O": 0.49, "Si": 0.01, "Hf": 0.0, "Na": 0.0, "Tc": 0.5}, "threshold_shift_V": -1.78, "largest_force_left_eV_per_angstrom": 0.116, "dopants": {"Na": {"effective_coordination_number": 4.49, "oxygen_bond_angstrom": 2.402, "share_of_its_oxygens_on_Si": 0.04, "share_of_its_oxygens_on_Hf": 0.54}, "Tc": {"effective_coordination_number": 3.91, "oxygen_bond_angstrom": 1.736, "share_of_its_oxygens_on_Si": 0.08, "share_of_its_oxygens_on_Hf": 0.28}}, "Si_O_Si_bridges": 46, "oxygens_on_one_Si": 4, "O_O_bonds": 1}, "structure_from_the_learned_potentials": {"cell_angstrom": [10.5, 10.5, 32.0], "elements": "O Si Si O O Si Si O O Si O O Si O O O O O Si O O O O O O O O O Si O O Si O O O Si Si O O O Si O O O Si O O Si O O Si Si Si O Si O O O O Si O O Si Si Si O Si Si O O O O Hf Hf O Hf Hf O O O Hf Hf O O O O O O O O O O Hf O O O Hf Hf Hf O O O O O O Hf O Hf O O O O O O O O O Hf Hf Hf O O O Hf O O O Hf O O Hf Hf Hf O O Hf O O Hf O O Hf O Hf O O O Na O O O Tc O O O O Na O O Tc Na O O Tc O Na O O Tc Tc O O O O Na O Na O O Tc", "tags": "100010111110100100110000101010101110111100001000010111000110101000100110121112112212122212122221121221112221121211222221211111121211212222111122111111111111111111111111111111111111", "positions_angstrom": [[10.176, 0.052, 9.943], [2.773, 7.508, 6.059], [5.548, 6.995, 6.863], [3.584, 1.217, 7.804], [2.669, 1.639, 10.405], [3.217, 6.475, 8.569], [10.386, 4.995, 10.542], [2.448, 2.417, 13.142], [4.345, 10.209, 9.996], [4.608, 9.947, 11.591], [8.316, 2.508, 9.191], [2.497, 7.604, 7.658], [2.328, 1.287, 11.967], [8.548, 8.969, 5.901], [0.393, 4.509, 6.637], [10.246, 8.842, 12.036], [6.854, 7.806, 7.375], [10.115, 5.268, 9.0], [3.902, 1.178, 9.401], [3.949, 5.971, 12.525], [9.142, 8.653, 8.471], [6.147, 5.694, 6.101], [2.276, 0.732, 5.671], [8.913, 0.657, 7.438], [1.982, 4.587, 11.774], [10.33, 0.14, 5.293], [0.81, 0.769, 12.15], [8.212, 4.478, 7.345], [10.119, 10.369, 11.56], [4.796, 1.503, 5.521], [1.293, 4.126, 10.552], [2.027, 4.667, 6.591], [2.944, 6.577, 10.16], [8.671, 0.275, 12.163], [6.049, 0.016, 12.055], [0.05, 9.358, 8.891], [5.429, 3.737, 9.529], [3.415, 0.17, 12.415], [4.594, 8.413, 12.068], [2.037, 7.805, 12.344], [6.69, 4.342, 6.802], [7.545, 0.778, 5.177], [4.416, 7.71, 5.906], [2.776, 3.269, 6.181], [7.32, 0.681, 11.347], [5.593, 3.934, 7.944], [2.401, 5.958, 5.623], [9.656, 5.201, 7.453], [9.346, 6.672, 6.842], [7.319, 2.278, 11.603], [8.824, 0.057, 5.906], [3.304, 5.353, 11.182], [0.755, 7.79, 11.35], [0.945, 8.34, 9.821], [1.202, 10.078, 5.999], [2.55, 5.073, 8.079], [4.798, 6.534, 8.223], [0.024, 6.36, 11.36], [5.164, 2.15, 9.745], [6.364, 1.635, 5.934], [6.76, 4.353, 10.21], [6.475, 1.238, 7.517], [7.953, 3.329, 10.552], [3.366, 1.736, 6.288], [7.773, 1.135, 8.5], [0.888, 9.844, 7.589], [3.529, 7.501, 12.863], [8.456, 7.984, 7.167], [6.737, 3.186, 5.689], [4.208, 4.4, 10.303], [7.387, 0.218, 9.791], [1.851, 8.677, 5.405], [10.01, 0.562, 21.382], [4.634, 2.159, 26.397], [4.287, 8.096, 17.441], [8.203, 2.992, 22.591], [1.188, 8.387, 22.705], [2.883, 1.011, 26.821], [2.903, 4.582, 23.131], [8.731, 9.344, 20.895], [2.881, 10.077, 25.293], [6.387, 10.075, 25.292], [1.182, 6.953, 21.19], [4.634, 3.412, 24.815], [2.892, 7.261, 22.955], [6.386, 8.702, 26.762], [9.884, 8.701, 26.773], [8.145, 8.664, 24.81], [9.208, 4.096, 11.18], [2.882, 6.263, 26.822], [8.444, 1.69, 21.013], [4.634, 0.688, 25.006], [9.882, 4.821, 25.298], [8.134, 5.94, 25.002], [6.385, 1.01, 26.82], [2.883, 2.06, 23.103], [9.97, 5.765, 21.464], [4.634, 7.41, 26.394], [2.887, 5.815, 21.46], [1.126, 8.664, 24.81], [8.136, 3.414, 24.813], [9.922, 9.845, 23.122], [6.36, 9.41, 23.016], [6.343, 4.688, 23.179], [1.133, 0.691, 25.004], [2.88, 4.823, 25.3], [4.632, 5.937, 25.007], [1.257, 3.097, 22.732], [7.639, 7.065, 21.601], [6.385, 3.452, 26.768], [9.433, 6.498, 19.612], [8.136, 0.691, 25.002], [9.641, 3.034, 18.182], [1.168, 4.451, 21.113], [1.133, 3.412, 24.818], [2.88, 8.703, 26.762], [6.384, 6.262, 26.82], [8.136, 2.158, 26.395], [6.384, 4.824, 25.297], [6.374, 5.456, 21.367], [4.635, 8.662, 24.81], [4.626, 4.317, 21.076], [9.894, 7.281, 22.866], [4.573, 2.999, 22.727], [6.356, 2.122, 22.647], [9.879, 4.515, 23.126], [8.959, 6.204, 16.094], [8.135, 7.41, 26.393], [10.076, 0.434, 19.126], [9.88, 3.45, 26.771], [7.945, 7.926, 19.643], [8.266, 8.58, 22.748], [1.13, 7.411, 26.394], [2.846, 9.795, 23.161], [9.881, 6.258, 26.822], [9.884, 10.072, 25.295], [9.884, 1.007, 26.823], [1.131, 5.938, 25.006], [4.431, 8.636, 22.723], [1.327, 1.656, 20.963], [1.714, 8.392, 16.592], [4.774, 7.731, 19.498], [2.884, 3.452, 26.773], [1.133, 2.157, 26.4], [4.384, 2.42, 17.552], [10.044, 1.974, 22.889], [6.471, 4.093, 17.04], [8.294, 4.901, 18.238], [6.283, 9.028, 19.534], [8.842, 8.766, 14.885], [9.312, 0.864, 16.485], [5.466, 2.885, 16.296], [4.54, 3.595, 15.067], [3.596, 10.221, 15.784], [2.597, 0.309, 18.884], [10.26, 2.62, 14.186], [1.034, 7.533, 19.007], [1.203, 9.662, 21.068], [3.602, 7.702, 14.485], [3.314, 8.598, 16.069], [8.287, 0.733, 14.488], [6.547, 7.526, 15.794], [1.445, 4.747, 14.587], [9.072, 1.399, 18.077], [8.46, 8.443, 17.69], [6.441, 0.613, 20.68], [8.149, 4.451, 21.111], [4.906, 6.986, 21.513], [2.695, 0.307, 20.548], [8.202, 7.731, 16.074], [7.412, 1.305, 18.41], [4.044, 1.364, 20.991], [1.751, 2.453, 16.028], [6.366, 6.374, 19.352], [1.271, 3.092, 19.155], [3.829, 9.198, 20.739], [4.676, 4.507, 18.725], [3.284, 6.31, 19.482], [6.4, 1.597, 15.642], [1.359, 3.073, 14.504]]}, "structure_after_r2SCAN": {"cell_angstrom": [10.5, 10.5, 32.0], "elements": "O Si Si O O Si Si O O Si O O Si O O O O O Si O O O O O O O O O Si O O Si O O O Si Si O O O Si O O O Si O O Si O O Si Si Si O Si O O O O Si O O Si Si Si O Si Si O O O O Hf Hf O Hf Hf O O O Hf Hf O O O O O O O O O O Hf O O O Hf Hf Hf O O O O O O Hf O Hf O O O O O O O O O Hf Hf Hf O O O Hf O O O Hf O O Hf Hf Hf O O Hf O O Hf O O Hf O Hf O O O Na O O O Tc O O O O Na O O Tc Na O O Tc O Na O O Tc Tc O O O O Na O Na O O Tc", "tags": "100010111110100100110000101010101110111100001000010111000110101000100110121112112212122212122221121221112221121211222221211111121211212222111122111111111111111111111111111111111111", "positions_angstrom": [[10.214, 0.069, 9.923], [2.773, 7.508, 6.059], [5.548, 6.995, 6.863], [3.584, 1.217, 7.804], [2.67, 1.633, 10.369], [3.217, 6.475, 8.569], [10.377, 5.026, 10.558], [2.682, 2.422, 13.053], [4.36, 10.194, 9.916], [4.594, 9.903, 11.515], [8.308, 2.514, 9.181], [2.497, 7.604, 7.658], [2.352, 1.288, 11.946], [8.548, 8.969, 5.901], [0.393, 4.509, 6.637], [10.36, 8.904, 12.024], [6.854, 7.806, 7.375], [10.115, 5.268, 9.0], [3.907, 1.172, 9.395], [4.028, 5.967, 12.494], [9.142, 8.653, 8.471], [6.147, 5.694, 6.101], [2.276, 0.732, 5.671], [8.913, 0.657, 7.438], [1.99, 4.639, 11.795], [10.33, 0.14, 5.293], [0.786, 0.905, 12.143], [8.212, 4.478, 7.345], [10.161, 10.415, 11.549], [4.796, 1.503, 5.521], [1.28, 4.146, 10.609], [2.027, 4.667, 6.591], [2.939, 6.568, 10.145], [8.684, 0.269, 12.1], [6.005, 0.034, 11.997], [0.05, 9.358, 8.891], [5.414, 3.731, 9.531], [3.337, 0.052, 12.302], [4.626, 8.358, 11.901], [2.103, 7.753, 12.313], [6.69, 4.342, 6.802], [7.545, 0.778, 5.177], [4.416, 7.71, 5.906], [2.776, 3.269, 6.181], [7.308, 0.668, 11.338], [5.593, 3.934, 7.944], [2.401, 5.958, 5.623], [9.656, 5.201, 7.453], [9.346, 6.672, 6.842], [7.333, 2.269, 11.595], [8.824, 0.057, 5.906], [3.332, 5.371, 11.187], [0.818, 7.806, 11.347], [0.954, 8.331, 9.794], [1.202, 10.078, 5.999], [2.55, 5.073, 8.079], [4.798, 6.534, 8.223], [0.02, 6.402, 11.345], [5.171, 2.146, 9.739], [6.364, 1.635, 5.934], [6.744, 4.347, 10.21], [6.475, 1.238, 7.517], [7.944, 3.332, 10.55], [3.366, 1.736, 6.288], [7.773, 1.135, 8.5], [0.888, 9.844, 7.589], [3.62, 7.509, 12.855], [8.456, 7.984, 7.167], [6.737, 3.186, 5.689], [4.177, 4.391, 10.273], [7.391, 0.212, 9.774], [1.851, 8.677, 5.405], [10.424, 0.642, 20.901], [5.046, 2.213, 25.885], [4.481, 8.415, 17.087], [8.612, 3.092, 22.071], [1.59, 8.453, 22.183], [3.295, 1.064, 26.309], [3.321, 4.647, 22.612], [9.098, 9.472, 20.415], [3.293, 10.13, 24.782], [6.798, 10.128, 24.78], [1.601, 7.014, 20.686], [5.046, 3.466, 24.304], [3.296, 7.343, 22.454], [6.798, 8.756, 26.25], [10.296, 8.755, 26.262], [8.557, 8.718, 24.299], [9.189, 4.122, 11.164], [3.293, 6.317, 26.311], [8.89, 1.82, 20.459], [5.046, 0.741, 24.494], [10.293, 4.875, 24.786], [8.545, 5.993, 24.491], [6.797, 1.064, 26.308], [3.295, 2.14, 22.628], [10.394, 5.82, 20.936], [5.045, 7.463, 25.882], [3.317, 5.9, 20.958], [1.537, 8.717, 24.299], [8.548, 3.468, 24.302], [10.333, 9.914, 22.626], [6.762, 9.495, 22.524], [6.747, 4.758, 22.662], [1.545, 0.744, 24.493], [3.292, 4.876, 24.789], [5.044, 5.99, 24.496], [1.672, 3.168, 22.227], [7.978, 7.182, 21.117], [6.797, 3.505, 26.256], [9.81, 6.615, 19.114], [8.548, 0.744, 24.49], [9.936, 3.369, 18.06], [1.578, 4.514, 20.594], [1.544, 3.466, 24.306], [3.291, 8.756, 26.25], [6.795, 6.315, 26.309], [8.548, 2.211, 25.884], [6.795, 4.877, 24.786], [6.763, 5.542, 20.849], [5.046, 8.716, 24.299], [5.04, 4.38, 20.556], [10.286, 7.353, 22.317], [4.987, 3.061, 22.209], [6.785, 2.194, 22.14], [10.297, 4.589, 22.612], [9.355, 6.693, 15.427], [8.547, 7.463, 25.882], [10.469, 0.649, 18.668], [10.291, 3.503, 26.26], [8.313, 8.026, 19.198], [8.669, 8.664, 22.252], [1.542, 7.464, 25.883], [3.254, 9.868, 22.64], [10.292, 6.312, 26.311], [10.296, 10.125, 24.784], [10.295, 1.06, 26.311], [1.543, 5.992, 24.495], [4.837, 8.712, 22.207], [1.768, 1.728, 20.513], [1.742, 8.53, 16.425], [5.142, 7.852, 18.942], [3.295, 3.506, 26.261], [1.544, 2.21, 25.888], [4.792, 2.48, 17.213], [10.442, 2.046, 22.396], [6.702, 4.238, 16.365], [8.581, 5.187, 17.635], [6.67, 9.124, 19.015], [9.308, 9.415, 14.594], [9.709, 1.421, 16.191], [5.687, 2.942, 15.832], [4.56, 3.536, 14.691], [3.563, 10.548, 15.368], [2.949, 0.417, 18.374], [10.719, 3.189, 14.075], [1.431, 7.561, 18.516], [1.574, 9.732, 20.551], [3.799, 7.821, 14.407], [3.287, 8.961, 15.845], [8.698, 1.222, 14.266], [6.997, 8.104, 15.372], [2.15, 5.034, 14.509], [9.395, 1.742, 17.828], [8.952, 8.719, 17.307], [6.852, 0.682, 20.213], [8.552, 4.562, 20.615], [5.302, 7.059, 21.015], [3.096, 0.376, 20.032], [8.657, 8.233, 15.633], [7.716, 1.569, 18.017], [4.465, 1.41, 20.528], [2.071, 2.752, 15.998], [6.772, 6.459, 18.827], [1.758, 3.158, 18.641], [4.191, 9.242, 20.226], [5.07, 4.667, 18.245], [3.702, 6.368, 18.982], [6.624, 1.688, 15.13], [1.859, 3.384, 14.442]]}, "run_times": ["melt and quench of 2 cells with the learned potential PET-MAD, 64 runs (180 atoms): 3,535 to 6,091 s each on 4 vCPUs (AMD EPYC).", "r²SCAN relaxation, 128 runs (180 atoms): 208 to 1,401 s each on 16 vCPUs (AMD EPYC, Intel Xeon).", "HSE06 single point (180 atoms): 2,008 s on 16 vCPUs (AMD EPYC)."]}